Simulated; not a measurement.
{"formula": "Y2Cu3ZnAl4", "space_group": "P-4m2", "property": "electric field gradients and quadrupole couplings", "method": {"name": "r²SCAN", "program": "dft", "known_error": "In our tests on 74 crystals, 83 quadrupole couplings of various elements lay typically 10% from the measured ones, and within 25% four times in five, though small ones can be far off."}, "notes": ["The gradients are for atoms at rest. Vzz is the tensor's principal value of largest size. A coupling is the size of eQVzz/h, for the isotope's tabulated quadrupole moment Q (Stone, IAEA, INDC(NDS)-0833, 2021). A site's number counts its element's sites in the structure's order.", "At Y, Zn, Al1, Al2 and Al3, a coarser mesh of k-points may change the gradient by up to a quarter, or by 0.04 × 10²¹ V/m² where it is small."], "caution": "Some of these results are doubtful; see the notes after them.", "structure": {"cell": {"a": 4.124, "c": 10.203}, "sites": [["Y", "2g", 0, 0.5, 0.2506], ["Cu", "1a", 0, 0, 0], ["Cu", "2g", 0, 0.5, 0.6313], ["Zn", "1b", 0.5, 0.5, 0], ["Al", "1c", 0.5, 0.5, 0.5], ["Al", "1d", 0, 0, 0.5], ["Al", "2g", 0, 0.5, 0.8634]], "relaxed_in": "r²SCAN", "starting_structure": "a calculated one from the Alexandria database"}, "values": {"sites": {"Y": {"Vzz_1e21_V_per_m2": 3.68, "asymmetry": 0.22}, "Cu1": {"Vzz_1e21_V_per_m2": -1.78, "asymmetry": 0.0, "Vzz_axis": "along c", "isotope": "63Cu", "quadrupole_coupling_size_MHz": 9.45, "highest_NQR_line_MHz": 4.72}, "Cu2": {"Vzz_1e21_V_per_m2": 1.88, "asymmetry": 0.03, "Vzz_axis": "along c (towards a neighbouring Al)", "isotope": "63Cu", "quadrupole_coupling_size_MHz": 10.0, "highest_NQR_line_MHz": 5.0}, "Zn": {"Vzz_1e21_V_per_m2": -2.47, "asymmetry": 0.0, "isotope": "67Zn", "quadrupole_coupling_size_MHz": 7.27, "highest_NQR_line_MHz": 2.18}, "Al1": {"Vzz_1e21_V_per_m2": -0.55, "asymmetry": 0.0, "isotope": "27Al", "quadrupole_coupling_size_MHz": 1.94, "highest_NQR_line_MHz": 0.582}, "Al2": {"Vzz_1e21_V_per_m2": -0.52, "asymmetry": 0.0, "isotope": "27Al", "quadrupole_coupling_size_MHz": 1.85, "highest_NQR_line_MHz": 0.556}, "Al3": {"Vzz_1e21_V_per_m2": -0.22, "asymmetry": 0.89, "isotope": "27Al", "quadrupole_coupling_size_MHz": 0.792, "highest_NQR_line_MHz": 0.213}}}, "ground_state": {"method": "r²SCAN", "program": "dft", "energy_above_hull_meV_per_atom": 33, "magnetic_order": "none"}, "notes_on_the_results": {"notes": ["By Löwdin's projections, Cu1's d orbitals hold 9.72 electrons, and dxy + dx²−y² − (dxz + dyz)/2 − dz² is +0.02, with z along the axis of Vzz; Cu2's d orbitals hold 9.69 electrons, and dxy + dx²−y² − (dxz + dyz)/2 − dz² is +0.01, with z along the axis of Vzz. These counts move charge from anions to cations, so they compare only between sites with like neighbours, and to about 0.03 electron. A positive imbalance makes Vzz more positive, but uneven p orbitals, which aren't counted, often outweigh it.", "Where the asymmetry is near 1, Vzz's sign and axis say little."]}, "run_times": {"this_property": ["r²SCAN single point with electric field gradients, 2 runs (10 atoms): 14 s (1,152 k-points) and 20 s (2,250 k-points) on 16 vCPUs (AMD EPYC).", "r²SCAN single point (10 atoms, 486 k-points): 34 s on 4 vCPUs (AMD EPYC).", "Together these used 11 vCPU-minutes."]}}